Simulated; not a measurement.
{"formula": "K2SiF6", "space_group": "P6_3mc", "property": "phonon spectrum", "method": {"name": "harmonic phonons by finite displacements in r²SCAN", "program": "The DFT code for the forces and phonopy 4.13 for the interpolation, with our own scripts for the force constants and sums", "known_error": "In our tests of r²SCAN on insulators without moments, the highest optical frequency at Γ, without any longitudinal shift, was typically 1.3% from the measured one (91 crystals) and the entropy at 298 K 1.2% (62), with nine in ten within about 6 and 4%, but one soft polar mode was 30% too low."}, "notes": ["The force constants are from frozen waves at 4 distinct wavevectors, on a superlattice that is at least 11 Å across.", "The LO–TO splitting is from Born charges and ε∞ found by perturbation theory with r²SCAN.", "The optical frequencies at Γ are without the shift of the longitudinal modes.", "The sums over the modes are given whether or not the crystal survives to each temperature, and leave out anharmonicity and thermal expansion.", "An instability between the calculated wavevectors could be missed, as could a weak one to a uniform strain.", "The Debye temperature is that of a Debye spectrum with the same mean frequency, and can lie far from the usual one, which rests on the sound waves.", "The dispersion's lines are in the reciprocal axes of the conventional cell, and run from Γ up to the wave that doubles the primitive cell. A point with * is interpolated, which is least sure for the lowest branches, and can make a real mode imaginary. At ζ = 0 the longitudinal modes have their shift for that direction.", "The remaining notes are on the crystal's structure and ground state.", "The gap of a halide in r²SCAN is typically 25 to 35% too narrow, by our tests."], "structure": {"cell": {"a": 5.596, "c": 9.142}, "sites": [["K", "2a", 0, 0, 0], ["K", "2b", "1/3", "2/3", 0.2214], ["Si", "2b", "1/3", "2/3", 0.8393], ["F", "6c", 0.1887, 0.8113, 0.7351], ["F", "6c", 0.4756, 0.5244, 0.9479]], "relaxed_in": "r²SCAN", "starting_structure": "a measured one from the Crystallography Open Database"}, "values": {"has_imaginary_modes": false, "highest_frequency_cm-1": 802, "optical_frequencies_at_gamma_cm-1": [60, 60, 73, 73, 86, 87, 87, 98, 99, 113, 118, 118, 123, 128, 128, 137, 148, 150, 150, 150, 150, 262, 262, 267, 267, 272, 275, 397, 398, 401, 401, 403, 403, 468, 473, 473, 476, 476, 478, 478, 479, 483, 483, 649, 649, 717, 717, 718, 727, 727, 796], "highest_longitudinal_frequency_at_gamma_cm-1": 802, "frequencies_at_zone_boundary_cm-1": {"A": [38, 38, 38, 38, 71, 71, 82, 82, 82, 82, 92, 92, 117, 117, 124, 124, 124, 124, 150, 150, 150, 150, 172, 172, 264, 264, 264, 264, 274, 274, 398, 398, 402, 402, 402, 402, 476, 476, 476, 476, 479, 479, 479, 479, 480, 480, 649, 649, 722, 722, 722, 722, 798, 798], "M": [61, 61, 75, 81, 85, 86, 90, 92, 92, 97, 98, 100, 110, 113, 120, 122, 122, 126, 138, 145, 149, 154, 158, 172, 258, 265, 265, 268, 279, 280, 391, 393, 398, 399, 407, 408, 467, 471, 473, 477, 479, 484, 488, 488, 497, 505, 647, 648, 717, 718, 732, 732, 760, 790], "L": [67, 67, 69, 69, 82, 82, 91, 91, 96, 96, 100, 100, 113, 113, 121, 121, 122, 122, 145, 145, 152, 152, 164, 164, 262, 262, 266, 266, 280, 280, 391, 391, 398, 398, 408, 408, 470, 470, 476, 476, 480, 480, 488, 488, 502, 502, 648, 648, 717, 717, 725, 725, 780, 780]}, "dispersion_cm-1": {"(ζ, 0, 0)": {"ζ = 0": [0, 0, 0, 60, 60, 73, 73, 86, 87, 88, 98, 99, 113, 118, 118, 123, 128, 136, 137, 148, 150, 150, 150, 202, 262, 262, 267, 267, 272, 275, 397, 398, 401, 401, 403, 403, 468, 473, 473, 476, 478, 478, 479, 482, 483, 489, 649, 649, 717, 718, 727, 727, 796, 802], "ζ = 1/4*": [38, 39, 68, 72, 76, 77, 87, 88, 92, 94, 97, 100, 102, 111, 117, 120, 125, 129, 138, 143, 150, 153, 159, 190, 260, 263, 266, 267, 275, 278, 393, 395, 399, 401, 404, 405, 467, 472, 474, 477, 478, 483, 484, 486, 490, 493, 648, 648, 715, 717, 730, 744, 767, 797], "ζ = 1/2": [61, 61, 75, 81, 85, 86, 90, 92, 92, 97, 98, 100, 110, 113, 120, 122, 122, 126, 138, 145, 149, 154, 158, 172, 258, 265, 265, 268, 279, 280, 391, 393, 398, 399, 407, 408, 467, 471, 473, 477, 479, 484, 488, 488, 497, 505, 647, 648, 717, 718, 732, 732, 760, 790]}, "(ζ, ζ, 0)": {"ζ = 0": [0, 0, 0, 60, 60, 73, 73, 86, 87, 88, 98, 99, 113, 118, 118, 123, 128, 136, 137, 148, 150, 150, 150, 202, 262, 262, 267, 267, 272, 275, 397, 398, 401, 401, 403, 403, 468, 473, 473, 476, 478, 478, 479, 482, 483, 489, 649, 649, 717, 718, 727, 727, 796, 802], "ζ = 1/3*": [71, 71, 81, 87, 88, 88, 89, 95, 95, 99, 104, 105, 105, 105, 110, 110, 126, 126, 146, 146, 147, 158, 160, 160, 261, 263, 263, 268, 281, 281, 392, 392, 401, 401, 402, 402, 468, 468, 481, 484, 484, 484, 487, 490, 490, 497, 647, 647, 722, 722, 734, 750, 750, 770], "ζ = 1/2": [61, 61, 75, 81, 85, 86, 90, 92, 92, 97, 98, 100, 110, 113, 120, 122, 122, 126, 138, 145, 149, 154, 158, 172, 258, 265, 265, 268, 279, 280, 391, 393, 398, 399, 407, 408, 467, 471, 473, 477, 479, 484, 488, 488, 497, 505, 647, 648, 717, 718, 732, 732, 760, 790]}, "(0, 0, ζ)": {"ζ = 0": [0, 0, 0, 60, 60, 73, 73, 86, 87, 87, 98, 113, 115, 118, 118, 123, 128, 128, 148, 150, 150, 150, 150, 183, 262, 262, 267, 267, 272, 275, 397, 398, 401, 401, 403, 403, 473, 473, 476, 476, 478, 478, 479, 481, 483, 483, 649, 649, 717, 717, 727, 727, 796, 800], "ζ = 1/4*": [20, 20, 37, 53, 53, 77, 77, 85, 85, 88, 96, 100, 115, 119, 120, 120, 127, 127, 150, 150, 150, 150, 159, 180, 262, 262, 266, 266, 273, 275, 397, 398, 401, 401, 402, 402, 474, 474, 476, 476, 478, 478, 479, 481, 482, 482, 649, 649, 718, 718, 726, 726, 796, 799], "ζ = 1/2": [38, 38, 38, 38, 71, 71, 82, 82, 82, 82, 92, 92, 117, 117, 124, 124, 124, 124, 150, 150, 150, 150, 172, 172, 264, 264, 264, 264, 274, 274, 398, 398, 402, 402, 402, 402, 476, 476, 476, 476, 479, 479, 479, 479, 480, 480, 649, 649, 722, 722, 722, 722, 798, 798]}}, "density_of_states": {"bin_width_cm-1": 50, "percent_of_modes": [1, 20, 16, 7, 0, 11, 0, 5, 6, 18, 1, 0, 4, 0, 7, 4, 0]}, "mean_frequency_cm-1": 318, "mean_frequency_by_element_cm-1": {"K": 125, "Si": 566, "F": 342}, "debye_temperature_of_the_mean_frequency_K": 611, "widest_gap_cm-1": 142, "branch_groups": [{"branches": 24, "range_cm-1": [0, 202], "kinetic_energy_percent": {"K": 50, "F": 45}}, {"branches": 6, "range_cm-1": [258, 281], "kinetic_energy_percent": {"F": 100}}, {"branches": 6, "range_cm-1": [391, 408], "kinetic_energy_percent": {"F": 100}}, {"branches": 10, "range_cm-1": [466, 505], "kinetic_energy_percent": {"F": 90}}, {"branches": 2, "range_cm-1": [647, 649], "kinetic_energy_percent": {"F": 100}}, {"branches": 6, "range_cm-1": [712, 802], "kinetic_energy_percent": {"Si": 63, "F": 37}}], "zero_point_energy_meV_per_atom": 59.2, "vibrational_free_energy_meV_per_atom": {"50 K": 59, "100 K": 56, "200 K": 42, "298 K": 21, "600 K": -83, "1000 K": -276}, "vibrational_entropy_J_per_K_mol_atoms": {"50 K": 2.8, "100 K": 8.2, "200 K": 17.5, "298 K": 24.7, "600 K": 40.0, "1000 K": 52.2}, "isochoric_heat_capacity_J_per_K_mol_atoms": {"50 K": 5.5, "100 K": 10.4, "200 K": 16.4, "298 K": 19.8, "600 K": 23.3, "1000 K": 24.3}, "isochoric_specific_heat_at_298_K_J_per_g_K": 0.807, "mean_on_site_force_constant_N_per_m": {"K": 40, "Si": 643, "F": 175}, "rms_displacement_along_one_axis_at_298_K_Å": {"K": 0.136, "Si": 0.108, "F": 0.142}, "rms_displacement_along_one_axis_at_0_K_Å": {"K": 0.062, "Si": 0.048, "F": 0.068}, "rms_displacement_by_axis_at_298_K_Å": {"K": {"c": 0.144, "perpendicular to c": 0.131}, "Si": {"c": 0.112, "perpendicular to c": 0.106}, "F": {"c": 0.146, "perpendicular to c": 0.139}}}, "measured": ["Measured on K2SiF6 (cubic, Fm-3m): highest zone-centre phonon 722 cm⁻¹ (powder, infrared and INS).", "Measured on K2SiF6 (cubic, Fm-3m): standard entropy 236 J/(mol K).", "Measured on K2SiF6 (Fm-3m): standard entropy 225.9 J/(mol K) (298 K).", "Measured on K2SiF6 (Fm-3m): standard entropy 54.7 cal/(mol K) (298 K)."], "ground_state": {"method": "r²SCAN", "program": "dft", "energy_above_hull_meV_per_atom": 0, "magnetic_order": "none"}, "notes_on_the_results": {"notes": ["The zone's boundary is listed only where a wave doubles the cell. The softest mode there has 54% of its kinetic energy on F, 33% on K and 13% on Si, and moves the atoms mostly perpendicular to c."]}, "run_times": {"this_property": ["r²SCAN single point, 15 runs (18 atoms, 4×4×4 k-mesh): 15 to 28 s each on 4 vCPUs (AMD EPYC), summing to 6.2 min.", "r²SCAN single point, 39 runs (36 atoms, 32 k-points): 10 to 19 s each on 16 vCPUs (AMD EPYC), summing to 10 min.", "r²SCAN DFPT permittivity and Born charges with their ground state (18 atoms, 48 k-points, further k-points of its own for the field's response): 11 s on 16 vCPUs (AMD EPYC).", "phonopy, phonon spectrum and thermal properties from given force constants (18 atoms): 4 s on 4 vCPUs (AMD EPYC).", "phonopy, phonon density of states from given force constants (18 atoms): 3 s on 4 vCPUs (AMD EPYC).", "phonopy, phonon dispersion from given force constants (18 atoms): 2 s on 4 vCPUs (AMD EPYC).", "Together these used 3.2 vCPU-hours."]}}